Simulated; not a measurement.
{"material": "AlN with Lu on 33.3% of the cation sites, as a (0001) film at 0% biaxial strain", "wanted": "its permittivity, stiffness and piezoelectric constants", "series": ["AlN with 16 X on cation sites, in a cell of 48 formula units, as a film at 0% strain: the element X changes", "AlN with n Lu on cation sites, in a cell of 48 formula units, as a film at 0% strain: the number n changes", "AlN with 16 Lu on cation sites, in a cell of 48 formula units, as a film: the strain changes"], "method": "Plane-wave PAW DFT in our DFT code, at 0 K, in a neutral periodic cell of 48 formula units, Al32Lu16N48, with a smooth cutoff centred at 570 eV (510 in HSE06). Structures were searched with the learned potential PET-MAD, and relaxed on the forces of r²SCAN+rVV10. The cations are in one fixed quasi-random arrangement. The film is a bulk cell with no surfaces, whose plane is held at this strain from the same composition's stress-free wurtzite phase (positive is tensile). Its height is free. Values in r²SCAN, PBEsol and LDA are each relaxed again in that functional, on its own lattice. Gaps are between the last filled and the first empty level on four k-points that include Γ, after a search for lower electronic states, and HSE06's are on the r²SCAN+rVV10 structures. Optical permittivities and Born charges are by perturbation theory, on k-points that our DFT code refines. The ions' harmonic response, the stiffness and the Berry phases are by finite differences on the k-point (¼, ¼, ¼).", "definitions": "Permittivities are relative and at fixed strain, stiffnesses are at fixed field, and piezoelectric constants are the proper ones. All are those of one domain, with no part from moving walls, hopping defects or a change of phase. Axis 3 is c, from a cation to the anion that it bonds along c, and the tensors are averaged about it. d33f = e33/C33 and e31f = e31 − e33·C13/C33 are a clamped film's, kt² = e33²/(e33² + ε₀·ε33·C33), and the sound speed is the longitudinal one at open circuit. Stiffnesses are the slopes of the stress in the strained state, and C13 is that of σ3. The effective polar frequency is that at which one vibration with all the Born charges' strength would give the ions' part of the permittivity. The shifts are means along axis 3, for a field or a strain along it, and linearity is tested only there. Coordinations are Hoppe's effective ones.", "known_errors": ["Mean errors of r²SCAN+rVV10 against measurements at room temperature, with marks that were set beforehand: undoped wurtzites' stiffness, 5% on 15 values (mark 10%); undoped wurtzites' piezoelectric constants, 17% on 6 values (mark 20%); undoped wurtzites' static permittivity, 8% on 5 values (mark 15%); AlScN's stiffness, 5% on 14 values (mark 10%) and 8% on 6 changes with doping (mark 50%); AlScN's piezoelectric constants e, 10% on 11 values (mark 20%) and 22% on 2 changes with doping (mark 50%); AlScN's piezoelectric constants d, 13% on 7 values (mark 30%); d33 in wurtzite alloys other than AlScN, 57% on 4 values (mark 30%), which misses; their gain in d33, 37% on 6 changes with doping (mark 50%); AlN alloys' coupling, 36% on 7 values (mark 30%) and 65% on 2 changes with doping (mark 50%), which misses; AlN alloys' sound speed, 6% on 5 values (mark 7%) and 20% on 3 changes with doping (mark 50%); AlN alloys' static permittivity, 19% on 8 values (mark 20%); wurtzites' optical permittivity, 12% on 11 values (mark 10%) and 37% on 5 changes with doping (mark 50%), which misses.", "For AlN and its alloys alone, the sizes were off by these amounts: static permittivity −35 to +15% (9 values); constants e −13 to +24% (14 values); constants d −22 to +28% (9 values); coupling −4 to +94% (7 values); stiffness −16 to +14% (19 values); optical permittivity −6 to −3% (3 values).", "Most alloys' measured values are films' or resonators', and laboratories differ by up to about half, so that error may not all be the method's. Strained films, GaN's piezoelectric constants and hosts other than AlN, GaN and ZnO weren't checked against measurements.", "Against denser k-meshes, in three alloys, the semilocal permittivities, stiffnesses and e33 moved by 0.2% at most, and the shears' e by under 2%.", "In 8 polar cells VASP, along our DFT code's patterns of shifts, differed on average by 12.6% in the ions' part of ε33, 1.2% in e33 and 0.3% in C33.", "In 12 nitride alloys, the standard deviation between two or three quasi-random arrangements was 0 to 8% in e33, 1 to 12% in d33f and 0 to 5% in ε33."], "phases": {"wurtzite": {"static_permittivity_33": {"r²SCAN+rVV10": 12.13, "r²SCAN": 12.15, "PBEsol": 12.89, "LDA": 12.62}, "static_permittivity_11": {"r²SCAN+rVV10": 9.28, "r²SCAN": 9.31, "PBEsol": 9.82, "LDA": 9.63}, "optical_permittivity_33": {"r²SCAN+rVV10": 5.19, "r²SCAN": 5.16, "PBEsol": 5.7, "LDA": 5.64}, "optical_permittivity_11": {"r²SCAN+rVV10": 5.02, "r²SCAN": 4.99, "PBEsol": 5.48, "LDA": 5.44}, "e33_C_per_m2": {"r²SCAN+rVV10": 2.16, "r²SCAN": 2.09, "PBEsol": 2.25, "LDA": 2.35}, "e31_C_per_m2": {"r²SCAN+rVV10": -0.74, "r²SCAN": -0.71, "PBEsol": -0.74, "LDA": -0.77}, "e15_C_per_m2": {"r²SCAN+rVV10": -0.31, "r²SCAN": -0.29, "PBEsol": -0.31, "LDA": -0.32}, "d33f_pm_per_V": {"r²SCAN+rVV10": 9.46, "r²SCAN": 9.12, "PBEsol": 10.81, "LDA": 10.81}, "e31f_C_per_m2": {"r²SCAN+rVV10": -1.95, "r²SCAN": -1.85, "PBEsol": -2.1, "LDA": -2.22}, "thickness_coupling_kt2_percent": {"r²SCAN+rVV10": 16.0, "r²SCAN": 15.1, "PBEsol": 17.6, "LDA": 18.5}, "C33_GPa": {"r²SCAN+rVV10": 228, "r²SCAN": 229, "PBEsol": 209, "LDA": 217}, "C11_GPa": {"r²SCAN+rVV10": 284, "r²SCAN": 283, "PBEsol": 269, "LDA": 283}, "C12_GPa": {"r²SCAN+rVV10": 139, "r²SCAN": 136, "PBEsol": 136, "LDA": 145}, "C13_GPa": {"r²SCAN+rVV10": 128, "r²SCAN": 125, "PBEsol": 125, "LDA": 134}, "C44_GPa": {"r²SCAN+rVV10": 89, "r²SCAN": 89, "PBEsol": 84, "LDA": 88}, "sound_speed_along_c_km_per_s": {"r²SCAN+rVV10": 6.63, "r²SCAN": 6.63, "PBEsol": 6.4, "LDA": 6.48}, "gap_eV": {"r²SCAN+rVV10": 3.54, "r²SCAN": 3.56, "PBEsol": 3.0, "LDA": 3.1, "HSE06": 4.29}, "lattice_constants_A": {"r²SCAN+rVV10": [3.311, 5.11], "r²SCAN": [3.316, 5.125], "PBEsol": [3.317, 5.101], "LDA": [3.29, 5.052]}, "what_explains_them_in_r²SCAN+rVV10": {"c_over_a": 1.543, "mean_u": 0.3923, "least_and_most_buckling_of_a_column_A": [0.3, 0.69], "volume_per_cation_site_A3": 24.26, "density_g_per_cm3": 6.181, "by_element": {"Al": {"coordination": 3.9, "bond_A": 1.917, "bader_charge_e": 2.49, "born_charge_11_33_e": [2.63, 2.75], "shift_against_N_pm_per_MV_per_cm": 0.27, "shift_against_N_pm_per_percent_of_strain": 0.92}, "Lu": {"coordination": 4.0, "bond_A": 2.165, "bader_charge_e": 1.92, "born_charge_11_33_e": [2.85, 3.14], "shift_against_N_pm_per_MV_per_cm": 0.41, "shift_against_N_pm_per_percent_of_strain": 2.23}, "N": {"coordination": 3.6, "bond_A": 1.962, "bader_charge_e": -2.3, "born_charge_11_33_e": [-2.7, -2.88]}}, "mean_stress_in_the_plane_GPa": 0.0, "effective_polar_frequency_11_33_per_cm": [582, 484], "ions'_part_of_the_permittivity_33": {"linear": 6.93, "between fields of ±1 MV/cm": 6.93}, "with_the_ions_clamped": {"e33_C_per_m2": -0.49, "C33_GPa": 369}, "ions'_part_of_e33_C_per_m2": {"linear": 2.65, "between strains of ±0.5%": 2.65}}}}, "changes": {"from": "AlN with Lu on 33.3% of the cation sites, stress-free", "the wurtzite phase's static permittivity along c": {"r²SCAN+rVV10": 0.0, "r²SCAN": 0.0, "PBEsol": 0.0, "LDA": 0.0, "methods_agree_on_the_sign": "too close to tell"}, "the wurtzite phase's e33, in C/m²": {"r²SCAN+rVV10": 0.0, "r²SCAN": 0.0, "PBEsol": 0.0, "LDA": 0.01, "methods_agree_on_the_sign": "too close to tell"}, "the wurtzite phase's d33 with its plane clamped, in pm/V": {"r²SCAN+rVV10": -0.01, "r²SCAN": 0.01, "PBEsol": 0.02, "LDA": 0.02, "methods_agree_on_the_sign": "too close to tell"}, "the wurtzite phase's thickness coupling kt², in %": {"r²SCAN+rVV10": 0.0, "r²SCAN": 0.1, "PBEsol": 0.1, "LDA": 0.0, "methods_agree_on_the_sign": "too close to tell"}, "the wurtzite phase's C33, in GPa": {"r²SCAN+rVV10": 0, "r²SCAN": 0, "PBEsol": 0, "LDA": 0, "methods_agree_on_the_sign": "too close to tell"}}, "r²SCAN+rVV10_structure_of_the_wurtzite_phase": {"cell_A": [[9.934, 0.0, 0.0], [0.0, 11.471, 0.0], [0.0, 0.0, 10.221]], "fractional_positions": {"Al": "0.9987 0.0138 0.9986; 0.1660 0.2422 0.0002; 0.9966 0.1581 0.2497; 0.9920 0.0103 0.5041; 0.1477 0.2551 0.5024; 0.9929 0.1709 0.7515; 0.1606 0.4119 0.7525; 0.9904 0.6736 0.2628; 0.1533 0.9278 0.2599; 0.9876 0.4950 0.5136; 0.9920 0.6701 0.7435; 0.1567 0.9221 0.7510; 0.3317 0.1691 0.2649; 0.5093 0.4060 0.2613; 0.5145 0.2480 0.4951; 0.3397 0.4937 0.0093; 0.5038 0.7457 0.9965; 0.5156 0.9204 0.2617; 0.5179 0.7506 0.5077; 0.5087 0.9097 0.7435; 0.8318 0.2452 0.9948; 0.6735 0.1587 0.2623; 0.6779 0.9969 0.5041; 0.8329 0.2481 0.5069; 0.6762 0.1626 0.7428; 0.8298 0.4119 0.7482; 0.6570 0.4971 0.9964; 0.8399 0.9219 0.2615; 0.6797 0.5017 0.5086; 0.8289 0.7512 0.5091; 0.6743 0.6681 0.7485; 0.8411 0.9236 0.7435", "Lu": "0.1569 0.4087 0.2371; 0.9934 0.4949 0.9780; 0.1537 0.7579 0.0052; 0.1556 0.7561 0.4913; 0.3358 0.9958 0.0082; 0.5045 0.2540 0.0083; 0.3398 0.9995 0.4826; 0.3279 0.1639 0.7331; 0.5075 0.4157 0.7386; 0.3409 0.6736 0.2382; 0.3316 0.4924 0.4855; 0.3338 0.6709 0.7522; 0.6710 0.9996 0.9957; 0.8304 0.4098 0.2498; 0.8278 0.7581 0.9905; 0.6710 0.6679 0.2491", "N": "0.9965 0.0021 0.1899; 0.1647 0.2236 0.1885; 0.9912 0.1689 0.4395; 0.1357 0.4117 0.4466; 0.9997 0.0103 0.6898; 0.1403 0.2581 0.6879; 0.9992 0.1749 0.9403; 0.1848 0.4042 0.9508; 0.9915 0.5242 0.1868; 0.1487 0.7640 0.2251; 0.9746 0.6537 0.4507; 0.1426 0.9364 0.4399; 0.9963 0.4988 0.7082; 0.1465 0.7610 0.7062; 0.9937 0.6684 0.9231; 0.1499 0.9344 0.9365; 0.3388 0.0008 0.2328; 0.5047 0.2407 0.2234; 0.3282 0.1928 0.4546; 0.5285 0.4100 0.4502; 0.3339 0.9759 0.6984; 0.5209 0.2360 0.6803; 0.3248 0.1707 0.9437; 0.4959 0.4294 0.9460; 0.3506 0.4831 0.2055; 0.5105 0.7759 0.1783; 0.3541 0.6796 0.4544; 0.5307 0.9062 0.4447; 0.3133 0.4910 0.6940; 0.5232 0.7523 0.6902; 0.3395 0.6583 0.9755; 0.5031 0.8960 0.9260; 0.6741 0.0010 0.2113; 0.8332 0.2286 0.1839; 0.6756 0.1608 0.4483; 0.8318 0.4111 0.4633; 0.6729 0.9986 0.6936; 0.8336 0.2488 0.6926; 0.6789 0.1724 0.9265; 0.8070 0.4038 0.9381; 0.6502 0.4883 0.1824; 0.8481 0.7667 0.2028; 0.6729 0.6638 0.4593; 0.8391 0.9169 0.4515; 0.6892 0.5114 0.6914; 0.8331 0.7569 0.6984; 0.6522 0.6550 0.9383; 0.8540 0.9335 0.9262"}}, "run_times": ["one phase's search with PET-MAD, and its r²SCAN+rVV10 relaxations in our DFT code (96 atoms): 219 s on 4 vCPUs (AMD EPYC).", "one phase's search with PET-MAD, and its r²SCAN+rVV10 relaxations in our DFT code (96 atoms): 222 s on 8 vCPUs (Intel Xeon).", "one phase's r²SCAN+rVV10 relaxations in our DFT code as a clamped film, with starts and steps from PET-MAD (96 atoms): 153 s on 8 vCPUs (AMD EPYC).", "r²SCAN+rVV10 relaxations and responses to fields and strains, for 1 phase, in our DFT code (96 atoms): 819 s on 16 vCPUs (AMD EPYC).", "the phases relaxed again in r²SCAN, in our DFT code, with steps from PET-MAD (96 atoms): 76 s on 8 vCPUs (AMD EPYC).", "r²SCAN relaxations and responses to fields and strains, for 1 phase, in our DFT code (96 atoms): 824 s on 16 vCPUs (Intel Xeon).", "the phases relaxed again in PBEsol, in our DFT code, with steps from PET-MAD (96 atoms): 98 s on 8 vCPUs (Intel Xeon).", "PBEsol relaxations and responses to fields and strains, for 1 phase, in our DFT code (96 atoms): 615 s on 16 vCPUs (Intel Xeon).", "the phases relaxed again in LDA, in our DFT code, with steps from PET-MAD (96 atoms): 73 s on 8 vCPUs (AMD EPYC).", "LDA relaxations and responses to fields and strains, for 1 phase, in our DFT code (96 atoms): 428 s on 16 vCPUs (AMD EPYC).", "HSE06 single points in our DFT code, with a search for lower electronic states (96 atoms): 14 s on one H100."]}